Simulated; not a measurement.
{"formula": "Mg14ZnSn", "space_group": "P-6m2", "property": "Bader charges", "method": {"name": "r²SCAN, with Bader's analysis of the density", "program": "our DFT code", "known_error": "In our tests on over 100 crystals, our DFT code's and VASP's mean charges of an element differed by 0.01 e in the median, and by about 0.3 e at most, in perchlorates, where our DFT code's match a calculation with all the electrons."}, "notes": ["A Bader charge is not an oxidation state: in a salt it's usually smaller, and in an alloy it also counts how the atoms share the space.", "Our own script averages the atoms' charges, and gives any maximum of the density on a bond between two like atoms of a non-metal or metalloid to those atoms.", "Electrons between the atoms, as in an electride, count as an atom's unless the density has a maximum there.", "The values leave out spin–orbit coupling."], "caution": "Some of these results are doubtful; see the notes after them.", "values": {"mean_charges_e": {"Mg": null, "Zn": -2.44, "Sn": -3.26}, "mean_basin_volumes_Å3": {"Mg": 12.7, "Zn": 42.4, "Sn": 55.6}, "electrons_outside_the_atoms_per_formula_unit": null}, "structure": {"cell": {"a": 6.286, "c": 10.236}, "sites": [["Mg", "2g", 0, 0, 0.2502], ["Mg", "3j", 0.8345, 0.1655, 0], ["Mg", "3k", 0.8334, 0.1666, 0.5], ["Mg", "6n", 0.4989, 0.5011, 0.2439], ["Zn", "1c", "1/3", "2/3", 0], ["Sn", "1d", "1/3", "2/3", 0.5]], "relaxed_in": "r²SCAN", "starting_structure": "a calculated one from the Materials Project"}, "ground_state": {"method": "r²SCAN", "program": "our DFT code", "energy_above_hull_meV_per_atom": 47, "magnetic_order": "none"}, "notes_on_the_results": {"notes": ["The density has maxima away from the nuclei, whose 7.51 electrons per formula unit belong to no atom.", "Some are so faint that a small change of the density could remove them. Mg has +0.94 e with them and about +0.54 without, so its charge is not settled.", "The basins leave out 21% of the cell, where the density is under 0.001 electrons per bohr³ or belongs to no atom.", "The remaining notes are on the crystal's structure and ground state.", "Learned potentials relaxed some other structures of this formula and put them higher, and DFT didn't calculate them, so one may still be lower."]}, "run_times": {"this_property": ["Our DFT code, r²SCAN single point with Bader charges (16 atoms, 847 k-points): 32 s on 16 vCPUs (AMD EPYC)."]}}